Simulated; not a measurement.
{"formula": "TbIr2B2", "space_group": "Fddd", "property": "Raman spectrum", "method": {"name": "harmonic modes at Γ, from force constants by perturbation theory in r²SCAN", "program": "Our DFT code, with our own scripts for the modes and their symmetries", "known_error": "In our tests on 8 metals, half of 23 measured Raman lines were met within 2.1%, but three were 13 to 15% off."}, "notes": ["Only a few kinds of bond are examined in naming a mode's motion, so it may also stretch others.", "The lines' areas aren't calculated.", "The k-points can move a metal's low modes far: in our tests a denser mesh raised one by half in one metal, and made a large imaginary one real in another.", "Wavevectors q are in the reciprocal axes of the conventional cell. After ≡ comes the shortest equivalent one.", "Our tests of these vibrations against measurement had no crystal with a partly filled 4f shell in the core.", "The values leave out spin–orbit coupling.", "The remaining notes are on the crystal's structure and ground state.", "Tb is calculated as trivalent, with its 4f electrons held in the core, so their moment and levels are left out. Its PAW file is pslibrary's, regenerated with an added f projector that was set by agreement with VASP.", "The ground state's values with spin–orbit coupling are our DFT code's without it, plus the changes that VASP finds in r²SCAN, since our DFT code can't add it with our PAW files that hold 4f electrons in the core."], "caution": "Some of these results are doubtful; see the notes after them.", "values": {"lines_allowed_by_symmetry": 15, "strongest_line_cm-1": null, "strongest_line_percent_of_area": null, "strongest_line_efficiency_1e-9_per_cm_per_sr": null, "total_efficiency_1e-9_per_cm_per_sr": null, "lines": [{"frequency_cm-1": 83, "symmetry": "B1g", "kinetic_energy_and_motion": "Tb 91%"}, {"frequency_cm-1": 94, "symmetry": "B3g", "kinetic_energy_and_motion": "Tb 93%"}, {"frequency_cm-1": 107, "symmetry": "B2g", "kinetic_energy_and_motion": "Tb 97%"}, {"frequency_cm-1": 111, "symmetry": "B3g", "kinetic_energy_and_motion": "Ir 94%"}, {"frequency_cm-1": 120, "symmetry": "B1g", "kinetic_energy_and_motion": "Ir 90%"}, {"frequency_cm-1": 136, "symmetry": "B2g", "kinetic_energy_and_motion": "Ir 97%"}, {"frequency_cm-1": 183, "symmetry": "Ag", "kinetic_energy_and_motion": "Ir 99%"}, {"frequency_cm-1": 202, "symmetry": "B3g", "kinetic_energy_and_motion": "Ir 95%"}, {"frequency_cm-1": 231, "symmetry": "B2g", "kinetic_energy_and_motion": "Ir 99%"}, {"frequency_cm-1": 289, "symmetry": "B1g", "kinetic_energy_and_motion": "B 98%"}, {"frequency_cm-1": 290, "symmetry": "B3g", "kinetic_energy_and_motion": "B 98%"}, {"frequency_cm-1": 475, "symmetry": "B2g", "kinetic_energy_and_motion": "B 98%; stretches Ir–B"}, {"frequency_cm-1": 534, "symmetry": "Ag", "kinetic_energy_and_motion": "B 99%; stretches Ir–B"}, {"frequency_cm-1": 745, "symmetry": "B3g", "kinetic_energy_and_motion": "B 97%; stretches Ir–B"}, {"frequency_cm-1": 836, "symmetry": "B1g", "kinetic_energy_and_motion": "B 100%; stretches Ir–B"}], "optical_modes_by_where_symmetry_allows_them": {"Raman": "2Ag + 4B1g + 4B2g + 5B3g", "infrared": "3B1u + 3B2u + 4B3u", "neither Raman nor infrared": "2Au"}}, "structure": {"origin_choice": 2, "cell": {"a": 5.824, "b": 9.281, "c": 10.784}, "sites": [["Tb", "8a", 0.125, 0.125, 0.125], ["Ir", "16g", 0.125, 0.125, 0.4971], ["B", "16f", 0.125, 0.4444, 0.125]], "relaxed_in": "r²SCAN", "starting_structure": "a calculated one from the Materials Project"}, "ground_state": {"method": "r²SCAN", "program": "our DFT code", "energy_above_hull_meV_per_atom": 0, "magnetic_order_without_4f_moments": "none"}, "notes_on_the_results": {"notes": ["In r²SCAN the crystal has no gap, so any laser would be in resonance.", "Its harmonic spectrum, by frozen waves, has a mode of 10i cm⁻¹ at the zone-boundary point q = (1, 0, 0) ≡ (0, 1, 1), so the crystal may distort at 0 K, and all of this is for the undistorted structure."]}, "run_times": {"this_property": ["Our DFT code, r²SCAN DFPT Γ-point phonons with their ground state (10 atoms, 9×9×9 k-mesh): 23 min on 16 vCPUs (Intel Xeon)."]}}